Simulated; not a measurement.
{"formula": "ScCu6Al6", "space_group": "Immm", "property": "electric field gradients and quadrupole couplings", "method": {"name": "r²SCAN", "program": "dft", "known_error": "In our tests on 74 crystals, 83 quadrupole couplings of various elements lay typically 10% from the measured ones, and within 25% four times in five, though small ones can be far off."}, "notes": ["The gradients are for atoms at rest. Vzz is the tensor's principal value of largest size. A coupling is the size of eQVzz/h, for the isotope's tabulated quadrupole moment Q (Stone, IAEA, INDC(NDS)-0833, 2021). A site's number counts its element's sites in the structure's order."], "caution": "Some of these results are doubtful; see the notes after them.", "structure": {"cell": {"a": 4.97, "b": 8.445, "c": 8.576}, "sites": [["Sc", "2a", 0, 0, 0], ["Cu", "4h", 0, 0.2684, 0.5], ["Cu", "8k", 0.25, 0.25, 0.25], ["Al", "4g", 0, 0.3433, 0], ["Al", "4i", 0, 0, 0.3457], ["Al", "4j", 0.5, 0, 0.1926]], "relaxed_in": "r²SCAN", "starting_structure": "a calculated one from the Alexandria database"}, "values": {"sites": {"Sc": {"Vzz_1e21_V_per_m2": null}, "Cu1": {"Vzz_1e21_V_per_m2": 3.45, "asymmetry": 0.67, "Vzz_axis": "along b", "isotope": "63Cu", "quadrupole_coupling_size_MHz": 18.3, "highest_NQR_line_MHz": 9.83}, "Cu2": {"Vzz_1e21_V_per_m2": 3.4, "asymmetry": 0.8, "Vzz_axis": "at 78° to its shortest bond (to Cu)", "isotope": "63Cu", "quadrupole_coupling_size_MHz": 18.1, "highest_NQR_line_MHz": 9.98}, "Al1": {"Vzz_1e21_V_per_m2": -1.3, "asymmetry": 0.84, "isotope": "27Al", "quadrupole_coupling_size_MHz": 4.59, "highest_NQR_line_MHz": 1.25}, "Al2": {"Vzz_1e21_V_per_m2": 1.94, "asymmetry": 0.14, "isotope": "27Al", "quadrupole_coupling_size_MHz": 6.86, "highest_NQR_line_MHz": 2.05}, "Al3": {"Vzz_1e21_V_per_m2": 2.34, "asymmetry": 0.5, "isotope": "27Al", "quadrupole_coupling_size_MHz": 8.3, "highest_NQR_line_MHz": 2.38}}}, "ground_state": {"method": "r²SCAN", "program": "dft", "energy_above_hull_meV_per_atom": 0, "magnetic_order": "none"}, "notes_on_the_results": {"notes": ["In 10²¹ V/m², Vzz comes out as +0.17 (asymmetry 0.01) at Sc. That isn't given as a value, since it changes much with the k-points.", "At Cu2, a coarser mesh of k-points changes the gradient by 8%.", "By Löwdin's projections, Cu1's d orbitals hold 9.72 electrons, and dxy + dx²−y² − (dxz + dyz)/2 − dz² is +0.02, with z along the axis of Vzz; Cu2's d orbitals hold 9.72 electrons, and dxy + dx²−y² − (dxz + dyz)/2 − dz² is +0.03, with z along the axis of Vzz. These counts move charge from anions to cations, so they compare only between sites with like neighbours, and to about 0.03 electron. A positive imbalance makes Vzz more positive, but uneven p orbitals, which aren't counted, often outweigh it.", "At Al1, Al2 and Al3, a coarser mesh of k-points may change the gradient by up to a quarter, or by 0.04 × 10²¹ V/m² where it is small.", "Where the asymmetry is near 1, Vzz's sign and axis say little."]}, "run_times": {"this_property": ["r²SCAN single point with electric field gradients, 2 runs (13 atoms): 8 s (500 k-points) and 17 s (1,215 k-points) on 16 vCPUs (AMD EPYC).", "r²SCAN single point (13 atoms, 500 k-points): 10 s on 16 vCPUs (AMD EPYC).", "Together these used 9.3 vCPU-minutes."]}}